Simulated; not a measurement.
{"formula": "Ti2Mn", "space_group": "Cmcm", "property": "magnetic ground state among collinear orders", "method": {"name": "r²SCAN", "program": "dft", "known_error": "On metals of V to Ni other than oxides and halides in our tests, it told rightly whether a magnet has a net moment or is an antiferromagnet in 82 of 96, made strong magnets' net moments 14% too large on average, and gave moments to 13 of 22 that have no magnetic order. Its competing phases and elements may have used any of our builds. Put on one zero, their energies agreed within 0.13 meV per atom in nine of ten, but about one magnetic run in fifty ended in another state."}, "notes": ["The moments are spins alone, and a site's is that within a sphere whose radius is about 0.4 of its atom's shortest bond.", "A label such as Ti1 counts that element's sites, in the structure's order.", "Plain r²SCAN's moments in the antiferromagnetic metals that we tested were about right where the measured ones are large, but 1 to 2 μB too high where those are about 2 μB or less. Plain r²SCAN also gives moments, small or large, to many metals that have no magnetic order."], "caution": "Some of these results are doubtful; see the notes after them.", "structure": {"cell": {"a": 3.022, "b": 13, "c": 4.443}, "sites": [["Ti", "4c", 0, 0.0747, 0.25], ["Ti", "4c", 0, 0.775, 0.25], ["Mn", "4c", 0, 0.4223, 0.25]], "relaxed_in": "r²SCAN", "starting_structure": "a calculated one from the Open Quantum Materials Database"}, "values": {"magnetic_order": "antiferromagnetic", "kind_of_order_is_decided_in_this_method": true, "net_moment_μB_per_formula_unit": 0.0, "site_moments_μB": {"Ti1": [0.29, -0.29], "Ti2": [0.18, -0.18], "Mn": [0.74, -0.74]}, "list_of_orders": [{"order": "the ground state's order (spins opposed in all of the Mn–Ti1 pairs at 2.49 Å and none at 4.51 Å)", "energy_meV_per_magnetic_atom": -3.5}, {"order": "spins opposed in all of the Mn–Ti1 pairs at 2.49 Å and all at 4.51 Å (0.6 μB on Mn)", "energy_meV_per_magnetic_atom": 0}, {"order": "no moments", "energy_meV_per_magnetic_atom": 4.1}]}, "ground_state": {"method": "r²SCAN", "program": "dft", "energy_above_hull_meV_per_atom": 19}, "notes_on_the_results": {"notes": ["By their coarse meshes of k-points, the list's energies can be several meV off.", "Spins are parallel out to 4.44 Å, and opposed in all of the Mn–Mn pairs at 5.22 Å and in none at 5.37 Å. The spins form (010) layers 2.0 to 4.5 Å apart, two up and two down. DFT often gives a metal weak moments that the real one lacks, so this one's may not be real.", "This is the lowest state found from 25 collinear starts. The list's distances and energies, per Mn, are from rougher runs with fewer k-points, on the structure relaxed from parallel spins. With the two compared states relaxed and with the full k-points, this state lies 60 meV per Mn below the state whose large Mn spins are parallel."]}}